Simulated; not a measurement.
{"formula": "NiC2O4", "space_group": "P2_1/c", "property": "band gap and magnetic moments under pressure", "method": {"name": "r²SCAN+U (U = 2.4 eV on Ni), from cells of slightly less and more volume with the shape and atoms relaxed, at 0 K", "program": "dft", "known_error": "In our tests of r²SCAN on nine mostly stiff crystals without moments, the gap's dE/d ln V was on average 1.0 eV from the measured one and its dE/dP 7 meV per GPa, though a soft crystal's error per GPa can be many times that, and those tests say nothing of a magnet's slopes."}, "notes": ["The remaining notes are on the crystal's structure and ground state.", "In our tests on oxides of divalent Mn or Ni, the gap in r²SCAN with a U was mostly too narrow, by up to 1.8 eV.", "r²SCAN+U can choose the wrong magnetic order, or give one to a crystal that really has none."], "values": {"gap_slope_with_pressure_meV_per_GPa": -35.4, "gap_slope_with_log_volume_eV": 2.0, "least_direct_gap_slope_with_log_volume_eV": 2.17, "log_moment_slope_with_log_volume": 0.0, "hydrostatic_bulk_modulus_GPa": 56.6}, "structure": {"cell": {"a": 5.306, "b": 4.984, "c": 6.007, "beta": 119.98}, "sites": [["Ni", "2a", 0, 0, 0], ["C", "4e", 0.4547, 0.122, 0.91], ["O", "4e", 0.197, 0.2074, 0.8194], ["O", "4e", 0.3572, 0.7195, 0.6331]], "relaxed_in": "r²SCAN+U (U = 2.4 eV on Ni)", "starting_structure": "a calculated one from the Materials Project"}, "ground_state": {"method": "r²SCAN+U", "program": "dft", "energy_above_hull_meV_per_atom": 88, "band_gap_eV": 3.81, "magnetic_order": "antiferromagnetic"}, "notes_on_the_results": {"notes": ["With 2% less and more volume (steps of 0.02 in ln V), and the shape and atoms relaxed, in the same magnetic order, the pressure changes by +1.22 and −1.04 GPa, which is a bulk modulus of 56.6 GPa. Each 1% of volume changes a by 0.06%, b by 0.62% and c by 0.30%, and the angles too.", "The r²SCAN+U gap changes by −45 meV when squeezed and by +35 meV when stretched, so dE/d ln V is 2.00 eV and dE/dP is −35.4 meV per GPa.", "The least direct gap changes by −48 meV when squeezed and by +39 meV when stretched, so its dE/d ln V is 2.17 eV and its dE/dP is −38.3 meV per GPa.", "The integral of the spin density's size, which is 0.28 μB per atom, changes by +0.01% when squeezed and by −0.01% when stretched, so d ln m/d ln V is 0.00."]}, "run_times": {"this_property": ["r²SCAN+U relaxation in a fixed cell, 7 runs (28 atoms, 150 k-points, spin-polarised): from 26 s (2 steps) to 45 s (5 steps) on 16 vCPUs (AMD EPYC), summing to 4.2 min.", "r²SCAN+U single point with band energies, 3 runs (28 atoms, 150 k-points, bands at 61 k-points, spin-polarised): 22 to 29 s each on 16 vCPUs (AMD EPYC), summing to 74 s.", "Together these used 87 vCPU-minutes."]}}